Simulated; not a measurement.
{"fragment": "CoI", "formula": "CoI", "face": "CoAl(110)", "about": "Part of a network of reactions for the thermal atomic layer deposition of CoAl on itself. The slab was cut from the crystal at rev-vdW-DF2's lattice (a = 2.839 Å), and is 6.2 Å thick, with its lowest 50% of atoms held and Al and Co outermost. It's the face that NiAl and RhAl have lowest in rev-vdW-DF2, and its surface energy is 5% above that of CoAl's own lowest, (210), at the middle of the film's range of chemical potentials. In rev-vdW-DF2's tests of this slab with Cl, CO and an adatom, a finer k-mesh than the energies' moved an energy of adsorption by up to 0.02 eV (0.8%), a wider cell (where the site was the same) by 0.006 eV (0.3%), and more held layers by 0.04 eV (1.9%), where the percentages are of those energies' mean size. The clean slab has no moment in rev-vdW-DF2, but r²SCAN+rVV10 has a magnetic state that is 41 meV an atom lower, which isn't used.", "method": "Plane-wave PAW DFT. rev-vdW-DF2 made the structures and vibrations, from starts that learned potentials proposed, and r²SCAN+rVV10, optB88-vdW and RPBE are single points on those structures. optB88-vdW is close kin to rev-vdW-DF2, so their agreement shows little, and RPBE has no dispersion, so it binds large fragments too weakly. A star marks what is adsorbed. Each fragment is alone in its cell on a clean face, where a film that grows is crowded and rough. Energies are electronic, with no zero-point energy unless they say so. The slab is Al32Co32, with its lowest 32 atoms held, in a cell of 0.91 nm² by 22.5 Å, with a dipole correction. Its k-mesh is 2×2 shifted for structures and 3×3 shifted for energies, which are extrapolated from a Gaussian smearing of 0.2 eV. Each energy had a search for lower electronic states. rev-vdW-DF2's also tested for a magnet, and the other methods have spin only where it found one. Free molecules and solids were relaxed in rev-vdW-DF2 too, in cells and meshes of their own, and each method has one cutoff for them and the slab. Atoms count as bonded within 1.22 times the sum of their covalent radii plus 0.1 Å, and hollows of different stacking aren't told apart. Wavenumbers are with the slab held still, so by the reduced mass the stretch of a bond to one of its atoms is too low, by up to about half where that atom is much the lighter.", "search": "The learned potential PET-MAD relaxed 40 starts, which were made by docking it at random sites. It then tried 16 changes to the lowest. Another learned potential relaxed 48 more starts. DFT relaxed 5 of the proposed structures.", "known_errors": ["Against 9 binding energies of H, O and small molecules on Ru, Rh and Ir, derived from measurements, the mean absolute error was 0.33 eV (29% of the mean size) in rev-vdW-DF2, 0.49 (43%) in r²SCAN+rVV10, 0.33 (29%) in optB88-vdW and 0.29 (25%) in RPBE. In rev-vdW-DF2, all of them were too strong. RPBE's error is mostly that of NH₃ and two alkanes, which it binds too weakly or not at all. In rev-vdW-DF2, 7 differences between them of over 0.2 eV (0.61 on average) were 25% off, and 100% had the right sign. So rev-vdW-DF2 missed our pass mark (0.2 eV and 25%, with differences under 50% off and 85% right in sign). Trends between faces are barely tested. No measured case had a halogen, a precursor or a large ligand, or was on Mo or a compound.", "In all 26 whole reactions that were checked against tabulated enthalpies (of metal halides, carbonyls and RuO₄), all four methods put the way from the gaseous precursor to the film too far uphill, by a mean 1.6 to 1.9 eV a molecule (47% to 57% of the mean size). Their spread doesn't show this error, and how it's shared among the steps is unknown.", "A random 75 early fragments were searched again, about three times as hard and from another seed. In rev-vdW-DF2 that found a state over 0.1 eV lower (3% of a mean formation energy) in 6 of them, by at most 0.8 eV. The larger ones among them had had about 50 to 65 starts on PET-MAD, where later ones have 112."], "formation_energy_eV": {"reaction": "Co(solid) + HI(g) → CoI* + 0.5 H2(g)", "rev-vdW-DF2": -0.95, "optB88-vdW": -0.99, "RPBE": -0.65, "range": "0.34 eV, 39% of their mean size (0.04 eV without RPBE)", "signs": "agree"}, "in_rev-vdW-DF2": {"bonded": "Co to 2 Al and 2 Co; I to 2 Al and 2 Co", "bonds_to_the_slab_Å": {"Co1–Co(s)": [2.2, 2.26], "Co1–Al(s)": [2.54, 2.54], "I2–Co(s)": [2.65, 2.71], "I2–Al(s)": [3.1, 3.1]}, "own_bonds_Å": {"Co1–I2": 3.05}, "bader_charge_e": -0.74, "bader_charges_e": {"Co1": -0.38, "I2": -0.36}, "work_function_eV": {"clean": 5.0, "with_it": 4.56}, "d_band_centre_of_the_bonded_atoms_when_clean_eV": -0.72, "moment_of_the_cell_μB": 3.64, "largest_move_of_a_slab_atom_Å": 0.13, "wavenumbers_cm-1": "34 54 101 105 154 210", "poses_and_their_eV_above_it_on_the_structures_mesh": [["Co to 2 Al and 2 Co; I to 2 Al and 2 Co", 0.0], ["Co to 2 Al and 2 Co", 0.16], ["Co to 2 Al and 1 Co; I to 2 Al and 2 Co", 0.24]], "structure_Å": "Co1 0.00 0.00 1.50; I2 1.71 2.42 2.19; Al(s) -1.64 1.22 0.00; Al(s) 1.70 -1.14 0.00; Co(s) 0.91 1.29 -0.13; Co(s) -0.85 -1.20 -0.14; Al(s) 3.40 1.15 -0.07; Al(s) -0.05 3.59 -0.07; Co(s) 2.45 3.46 -0.13"}, "doubts": ["Some of these results are doubtful; see the notes after them."], "notes_on_the_results": {"doubts": ["It has a moment, but r²SCAN+rVV10 would make the whole slab a magnet. So that method ran without spin, and its energy includes rev-vdW-DF2's change with spin, of -0.58 eV.", "It had the program's warning on its electronic state: unconfirmed state.", "The solid metal has r²SCAN+rVV10's own change with spin, which is larger than rev-vdW-DF2's. So no energy against it is given in that method where the surface takes rev-vdW-DF2's."]}, "run_times": ["a search for a fragment's poses with the learned potential PET-MAD (66 atoms): 113 s on 16 vCPUs (AMD EPYC).", "relaxations with a learned potential, and not DFT (66 atoms): 5 s on one shared H100.", "rev-vdW-DF2 relaxation of a slab, 6 runs (64 to 66 atoms): 17 to 307 s each on 16 vCPUs (AMD EPYC, Intel Xeon).", "rev-vdW-DF2 single point on a slab, with a search for lower electronic states, 4 runs (64 to 66 atoms): 11 to 456 s each on 16 vCPUs (AMD EPYC).", "r²SCAN+rVV10 single point on a slab, with a search for lower electronic states, 2 runs (64 to 66 atoms): 62 to 79 s each on 16 vCPUs (AMD EPYC).", "optB88-vdW single point on a slab, with a search for lower electronic states, 2 runs (64 to 66 atoms): 23 to 663 s each on 16 vCPUs (AMD EPYC).", "RPBE single point on a slab, with a search for lower electronic states, 2 runs (64 to 66 atoms): 15 to 487 s each on 16 vCPUs (AMD EPYC).", "rev-vdW-DF2 force constants of an adsorbate by finite differences in the DFT code (66 atoms): 206 s on 16 vCPUs (AMD EPYC)."]}